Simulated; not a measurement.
{"formula": "Rb4Np3SbTe8", "space_group": "R-3m", "property": "orbital make-up of the electronic states", "method": {"name": "r²SCAN+rVV10, with Löwdin's projections of the states", "program": "our DFT code", "known_error": "In our tests on 61 crystals, our DFT code and VASP agreed within 0.05 eV on a centre and 1 point on a share nine times in ten, but another choice of orbitals often changes a share by 10 to 60% of itself, and typically moves a centre by 0.1 eV, or by 0.3 for an early metal's d and 0.7 for a metal's p."}, "notes": ["Our DFT code projects the states on free atoms' orbitals, made orthogonal by Löwdin's method, and our own script averages over energy, so counts and shares are approximate.", "A shell's centre is the mean energy of the middle 80% of its filled states, over all its element's atoms, and its marks are the means around their 10% and 90% points. Its count includes its share of the bonds, so a formally empty shell has one too.", "Energies are from the valence-band top, and states are counted down to −12 eV, or −17 for Rb 4p, Np 6d, Sb 5s, Sb 5p, Te 5s and Te 5p. A shell may have gaps between its marks, so its centre is a mean and needn't be a level. Weight in a distant band can pull a mark far out, and the centre too.", "In reality the 5f states of Np are much changed by spin–orbit coupling and by correlation, which are left out, so their figures are only a rough guide.", "The shares of the highest filled and the lowest empty state are means over any states that are degenerate with them. Those within 0.3 eV can differ, since a flatter band nearby can outweigh that state.", "The rest of the states lies in shells that aren't named, such as most elements' outer s, or in no orbital, as between the atoms. Most metals' empty p shells aren't projected on, so their neighbours' counts and shares take in part of that weight.", "The d shell of Np is wide enough to take in part of the neighbours' states, so its weight in the filled states can be too high.", "These states are calculated without spin–orbit coupling, which would split Rb 4p, Sb 5p and Te 5p.", "The remaining notes are on the crystal's structure and ground state.", "A partly filled 5f shell has several states in r²SCAN, and a calculation can end in one that is up to 0.1 eV per atom above the lowest, with another gap and another ranking of the magnetic orders.", "The ground state's moments on neptunium are the spins alone, without the orbital moments that spin–orbit coupling brings. The real moments on neptunium, and their order, may be quite different, or they may vanish.", "With moments on an open 5f shell, the gap in r²SCAN+rVV10 was typically one to two thirds of HSE06's in our tests, both without spin–orbit coupling, which may narrow them.", "With spin–orbit coupling a gap in r²SCAN+rVV10 is usually too narrow, so it needn't be nearer the real one than the gap without.", "r²SCAN+rVV10 can choose the wrong magnetic order, or give one to a crystal that really has none."], "caution": "The crystal's structure or ground state is in some doubt; see the notes after the results.", "values": {"filled_shells": {"Rb 4p": {"electrons_per_atom": 6.0, "centre_eV": -11.78, "lower_mark_eV": -12.1, "upper_mark_eV": -11.3}, "Np 6d": {"electrons_per_atom": 1.9, "centre_eV": null, "lower_mark_eV": null, "upper_mark_eV": -1.6}, "Np 5f": {"electrons_per_atom": 4.2, "centre_eV": -0.7, "lower_mark_eV": -1.7, "upper_mark_eV": -0.4}, "Sb 5s": {"electrons_per_atom": 2.0, "centre_eV": -9.0, "lower_mark_eV": -11.9, "upper_mark_eV": -2.2}, "Sb 5p": {"electrons_per_atom": 2.5, "centre_eV": null, "lower_mark_eV": null, "upper_mark_eV": -2.8}, "Te 5s": {"electrons_per_atom": 1.7, "centre_eV": -10.71, "lower_mark_eV": -11.7, "upper_mark_eV": -9.6}, "Te 5p": {"electrons_per_atom": 4.7, "centre_eV": -2.23, "lower_mark_eV": -3.7, "upper_mark_eV": -1.3}}, "shares_within_0.3_eV_of_the_valence_band_top_percent": {"Np 5f": 67, "Te 5p": 28, "Np 6d": 3, "the rest": 1}, "shares_within_0.3_eV_of_the_conduction_band_bottom_percent": {"Sb 5p": 34, "Np 6d": 26, "Np 5f": 12, "Te 5p": 11, "Te 5s": 4, "the rest": 14}, "shares_of_the_highest_filled_state_percent": {"Np 5f": 62, "Te 5p": 37, "the rest": 1}, "shares_of_the_lowest_empty_state_percent": {"Sb 5p": 52, "Np 6d": 17, "Te 5p": 8, "Te 5s": 6, "Np 5f": 2, "the rest": 15}, "other_spins_edge_below_the_valence_band_top_eV": 0.26, "other_spins_edge_above_the_conduction_band_bottom_eV": 0.04, "top_and_bottom_have_opposite_spins": false}, "structure": {"cell": {"a": 9.183, "c": 25.242}, "sites": [["Rb", "3a", 0, 0, 0], ["Rb", "9e", 0.5, 0, 0], ["Np", "9d", 0.5, 0, 0.5], ["Sb", "3b", 0, 0, 0.5], ["Te", "6c", 0, 0, 0.2355], ["Te", "18h", 0.1641, 0.8359, 0.5679]], "relaxed_in": "r²SCAN+rVV10", "starting_structure": "a calculated one from the Alexandria database"}, "ground_state": {"method": "r²SCAN+rVV10", "program": "our DFT code", "energy_above_hull_meV_per_atom": 6, "magnetic_order": "ferrimagnetic", "kind_of_order_is_decided_in_this_method": false}, "notes_on_the_results": {"notes": ["Part of Np 6d lies far down, among the s bands, which pull its lower mark down to −10.7 eV, and can pull its centre too, which comes out at −3.33 eV, so neither is given as a value.", "Part of Sb 5p lies far down, among the s bands, which pull its lower mark down to −8.6 eV, and can pull its centre too, which comes out at −4.05 eV, so neither is given as a value.", "The highest energy at which Rb 4p holds most of the states is −11.35 eV, and the next band begins 0.35 eV above that.", "The remaining notes are on the crystal's structure and ground state.", "The magnetic order is undecided, since the states that were compared may fill their orbitals differently.", "An earlier run with moments ended about 37 meV per atom below the ground state that is given, in a state of the electrons that the final runs didn't find again. So the crystal's energy is probably too high by about that, and the differences between its magnetic orders are in doubt."]}, "run_times": {"this_property": ["Our DFT code, r²SCAN+rVV10 single point with density of states (16 atoms, 4×4×4 k-mesh, 8×8×8 k-mesh for the density of states, spin-polarised): 8.6 min on 16 vCPUs (AMD EPYC)."]}}